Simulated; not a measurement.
{"formula": "HgBeSe2", "space_group": "Pna2_1", "property": "point defect", "of": {"defect": "Hg vacancy"}, "method": {"name": "HSE06 supercell at one k-point, with the atoms held where r²SCAN left them after a search in PBEsol, and corrected for its size", "program": "VASP 6.6.1, with our DFT code for the band gap and the permittivities, and pydefect 0.10.1 for the correction", "known_error": "This sort of defect wasn't checked systematically, but donors' levels deeper than 0.1 eV were 0.3 eV from measured ones on average, and anion vacancies' 0.5 eV; it binds localised holes less deeply than our study in r²SCAN, by up to 2 eV in the widest gaps."}, "notes": ["Charges from +4 to −2 were calculated, in a supercell of 48 atoms whose images lie 9.5 Å apart. There, at one mean-value k-point, away from Γ, VASP relaxed 38 defect structures with PBEsol, and then, with r²SCAN, the best at each charge that the defect held. A relaxation stops, often at its first step in the second functional, once it is predicted to gain under 4 meV more in the first or 8 meV in the second, and that gain is counted. One that runs out of steps may have up to 50 meV left. The size correction (after Kumagai and Oba) uses a static permittivity of 13.3 to 14.6 by axis.", "At a charge of 0 or above, the vacancy's holes can bond the anions around it in many ways. So further starting structures brought those anions together, or moved one towards the empty site. The most promising new structures, if any, were also relaxed in r²SCAN, and count where it finds them clearly lower. A still lower one isn't ruled out.", "The remaining notes are on the crystal's structure and ground state.", "The gap in r²SCAN is typically 20 to 30% too narrow, by our tests.", "With spin–orbit coupling a gap in r²SCAN is usually too narrow, so it needn't be nearer the real one than the gap without."], "caution": "Some of these results are doubtful; see the notes after them.", "values": {"host_band_gap_eV": 1.92, "stable_charges": [2, 0, -2], "further_charges_may_be_stable": true, "transition_levels": [{"charges": "+2/0", "above_valence_band_eV": 0.41, "below_conduction_band_eV": 1.51}, {"charges": "0/-2", "above_valence_band_eV": 0.62, "below_conduction_band_eV": 1.3}]}, "structure": {"cell": {"a": 6.797, "b": 8.027, "c": 6.567}, "sites": [["Hg", "4a", 0.0879, 0.1249, 0], ["Be", "4a", 0.0712, 0.6256, 0.0068], ["Se", "4a", 0.0536, 0.5962, 0.6653], ["Se", "4a", 0.1103, 0.1527, 0.5978]], "relaxed_in": "r²SCAN", "starting_structure": "a calculated one from the Alexandria database"}, "ground_state": {"method": "r²SCAN", "program": "our DFT code", "energy_above_hull_meV_per_atom": 30, "magnetic_order": "none"}, "notes_on_the_results": {"notes": ["VASP then ran HSE06 on five of the defect's structures and on the perfect cell, with the atoms held. Those are the states that were stable in r²SCAN or might become so, and the hybrid hasn't tested any other charge. The valence-band top is the perfect cell's highest level, moved by r²SCAN's step from its k-point to the true top, and the gap of 1.9 eV is HSE06's by our DFT code. These values leave out spin–orbit coupling, which narrows the ground state's gap by 0.10 eV.", "As the Fermi level rises through the gap, the defect's charge goes from +2 to 0, then −2. (+2/0) lies 0.41 eV above the valence-band top and 1.51 eV below the conduction-band bottom. It takes more than one electron at once, and there the charge +1 lies at most 0.41 eV higher (which is what a free hole adds to the charge of 0), so the size of any negative U isn't known. (0/−2) lies 0.62 eV above the valence-band top and 1.30 eV below the conduction-band bottom. It takes more than one electron at once (negative U), and there the charge −1 lies 0.12 eV higher.", "Counting from the valence-band top, the study from r²SCAN's energies, in the same gap, has (+2/0) at 0.32 eV; (0/−1) unsettled at 0.42 eV; (−1/−2) at 0.68 eV. That study's energy at a charge of −1 isn't plain r²SCAN's, whose self-interaction tends to spread a carrier. The trapped hole's energy is taken from its orbital, as calculated in the same structure without that carrier.", "At a charge of −2, its 4 nearest Se (at first 2.66 to 2.68 Å away) move about 0.15 Å inwards. At a charge of 0, one Se atom nearby moves 1.2 Å towards the site, and then has 1 Be at 2.31 Å, 1 Se at 2.42 Å and 1 Hg at 2.71 Å, while one other Se atom moves 0.7 Å towards the site. At a charge of +2, one Se atom nearby moves 3.1 Å, into the empty site, and then has 3 Se at 2.49 to 2.71 Å.", "With self-interaction taken out, the study in r²SCAN traps a hole 0.68 eV from the valence-band top, at a charge of −1. Methods can differ by half an eV or more on such a carrier, even on one structure.", "At a charge of +2 it has in effect become Se on Hg's site beside a vacancy of Se. No barrier to that change was calculated, so a plain vacancy may persist, with other levels. Only the nearest neighbours are listed, so longer bonds may be left out."]}, "run_times": {"this_property": ["Our DFT code, r²SCAN single point (16 atoms, 36 k-points): 16 s on 4 vCPUs (AMD EPYC).", "Our DFT code, HSE06 single point (16 atoms, 54 k-points): 5.3 min on 16 vCPUs (Intel Xeon).", "Our DFT code, r²SCAN single point with band energies (16 atoms, 54 k-points, bands at 4 k-points): 27 s on 4 vCPUs (AMD EPYC).", "Our DFT code, r²SCAN DFPT Γ-point phonons, permittivity and Born charges with their ground state (16 atoms, 72 k-points, further k-points of its own for the field's response): 3.0 min on 16 vCPUs (AMD EPYC).", "pydefect, finite-size charge corrections, 41 runs: 2 to 4 s each on 4 vCPUs, summing to 93 s.", "Its runs, timed or not, include those on the perfect crystal, and the semilocal search for the defect's structures."]}}